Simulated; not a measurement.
{"formula": "Tl2BiInI6", "space_group": "R3", "property": "Bader charges", "method": {"name": "r²SCAN+rVV10, with Bader's analysis of the density", "program": "our DFT code", "known_error": "In our tests on over 100 crystals, our DFT code's and VASP's mean charges of an element differed by 0.01 e in the median, and by about 0.3 e at most, in perchlorates, where our DFT code's match a calculation with all the electrons."}, "notes": ["A Bader charge is not an oxidation state: in a salt it's usually smaller, and in an alloy it also counts how the atoms share the space.", "Our own script averages the atoms' charges, and gives any maximum of the density on a bond between two like atoms of a non-metal or metalloid to those atoms.", "The values leave out spin–orbit coupling.", "The remaining notes are on the crystal's structure and ground state.", "The ground state's two gaps alone don't show whether spin–orbit coupling has inverted the bands.", "Without spin–orbit coupling, the gap in r²SCAN+rVV10 of a compound of Pb, Bi or Po can be far wider than the real one, as it is in PbTe and Bi₂Te₃.", "With spin–orbit coupling a gap in r²SCAN+rVV10 is usually too narrow, unless the bands are inverted, so it needn't be nearer the real one than the gap without."], "structure": {"cell": {"a": 8.502, "c": 21.591}, "sites": [["Tl", "3a", 0, 0, 0], ["Tl", "3a", 0, 0, 0.4901], ["Bi", "3a", 0, 0, 0.6943], ["In", "3a", 0, 0, 0.1987], ["I", "9b", 0.0093, 0.3979, 0.4409], ["I", "9b", 0.0632, 0.704, 0.2748]], "relaxed_in": "r²SCAN+rVV10", "starting_structure": "a calculated one from the Alexandria database"}, "values": {"mean_charges_e": {"Tl": 0.63, "Bi": 1.16, "In": 0.68, "I": -0.52}, "mean_basin_volumes_Å3": {"Tl": 35.5, "Bi": 24.8, "In": 28.8, "I": 52.0}}, "ground_state": {"method": "r²SCAN+rVV10", "program": "our DFT code", "energy_above_hull_meV_per_atom": 63, "magnetic_order": "none"}, "notes_on_the_results": {"notes": ["The basins leave out 3% of the cell, where the density is under 0.001 electrons per bohr³."]}, "run_times": {"this_property": ["Our DFT code, r²SCAN+rVV10 single point with Bader charges (10 atoms, 98 k-points): 49 s on 4 vCPUs (Intel Xeon)."]}}